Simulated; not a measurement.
{"material": "amorphous Ta₀.₉Nb₀.₁O₂.₅ on GaN", "family": "amorphous insulators on GaN and silicon carbide", "design": {"channel": "GaN", "host": "Ta", "guest": "Nb", "share": 0.1, "nitrogen": 0}, "what": "one cell of amorphous Ta₀.₉Nb₀.₁O₂.₅", "formula": "Nb3Ta25O70", "method": "Quenched from the melt with the learned potential PET-MAD, which also gave the vibrations, and relaxed with its cell in r²SCAN (our DFT code). The gap with vibrations is from one snapshot, so its difference from the gap at rest is noisy. A gap is at Γ. It passes over one filled level for every 20 anions, and up to as many empty ones that are spread over fewer than ten atoms. The optical permittivity is from r²SCAN in VASP.", "check_against_measurements": {"summary": "Barriers for holes were compared with 18 photoemission values from three groups, mostly of simple oxides on GaN. A change of insulator within one group's values was 0.63 eV off, against 1.03 eV for predicting no change, but among the metal oxides alone it was hardly better than predicting no change. Barriers for electrons failed the same check (1.6 eV off, no better than no change), and oxynitrides, the interface's own dipole and the other properties are unchecked.", "properties": {"barrier for holes": {"bar": "missed, with an error in a change of 0.63 eV, where 0.5 was allowed and predicting no change gives 1.03", "least_change_taken_as_resolved": "0.65 eV"}}, "failed": {"barrier for electrons": "an error in a change of 1.63 eV, against a bar of 0.50 and 1.60 for predicting no change"}}, "known_limit": "Against 12 measured cases on GaN and SiC, ten of this method's conduction edges were within about 0.8 eV, as often high as low. MgO's was about 3 eV too low, and that of an oxide of Al and Ti 1.5 eV too high. So a change in the barrier for electrons between insulators was no better than predicting none.", "caveats": ["By our own rule, a cell is partly crystallised if its cations' strongest Bragg peak is over half a perfect crystal's. Glassy ones have 0.15 to 0.4 of it, and some lie between.", "The hybrid's gaps of these glasses can miss those of real films by about 2 eV either way. Silica's is 9.9 eV against a measured 8.9 (Afanas'ev and Stesmans, 2000), and MgO's barriers on GaN are 2.3 eV for holes and 0.1 for electrons, against a measured 1.2 and 2.8 (Supardan and colleagues, 2019)."], "quench_ps": 13.8, "partly_crystallised": false, "density_g_cm3": 6.267, "optical_permittivity_zz": 3.816, "gap_ev": {"r2scan": 3.841, "hse06": 4.895, "dielectric_dependent_pbe0": 5.773, "dielectric_dependent_pbe0_with_vibrations": 5.46}, "cations": {"Nb": {"anions_around": 5.333, "median_bond_angstrom": 1.928}, "Ta": {"anions_around": 5.32, "median_bond_angstrom": 1.929}}, "largest_force_left_ev_angstrom": 0.057, "structure_from_learned_potential": {"lattice_angstrom": [[11.623, 0.0, 0.0], [0.0, 11.623, 0.0], [0.0, 0.0, 11.623]], "sites_fractional": [["O", 0.0254, 0.9523, 0.5885], ["Ta", 0.0858, 0.2117, 0.9475], ["Ta", 0.5045, 0.2552, 0.1673], ["O", 0.6401, 0.5403, 0.5665], ["Ta", 0.688, 0.0553, 0.536], ["Ta", 0.9046, 0.8417, 0.6255], ["O", 0.064, 0.2697, 0.4646], ["O", 0.7699, 0.9094, 0.5668], ["O", 0.6106, 0.3769, 0.754], ["O", 0.2327, 0.6274, 0.8507], ["O", 0.9395, 0.7994, 0.4486], ["O", 0.9962, 0.6932, 0.6542], ["O", 0.178, 0.0983, 0.5752], ["O", 0.2453, 0.7266, 0.372], ["O", 0.8047, 0.3853, 0.5971], ["Ta", 0.2943, 0.988, 0.0384], ["O", 0.0564, 0.2156, 0.1051], ["O", 0.3944, 0.4258, 0.821], ["O", 0.6555, 0.1923, 0.1618], ["Ta", 0.8194, 0.7703, 0.0535], ["O", 0.5255, 0.3064, 0.999], ["Ta", 0.6563, 0.6911, 0.5348], ["O", 0.9864, 0.1956, 0.6595], ["O", 0.4381, 0.8654, 0.3772], ["O", 0.7044, 0.67, 0.823], ["O", 0.7018, 0.123, 0.9599], ["O", 0.1278, 0.5235, 0.4376], ["O", 0.8786, 0.0898, 0.1835], ["O", 0.1977, 0.0893, 0.9455], ["Ta", 0.6406, 0.3702, 0.6], ["O", 0.4628, 0.6418, 0.7824], ["Ta", 0.7465, 0.5301, 0.9117], ["O", 0.8802, 0.5676, 0.4664], ["Ta", 0.0527, 0.0694, 0.1872], ["O", 0.5085, 0.3839, 0.2643], ["O", 0.5953, 0.5514, 0.9625], ["O", 0.8909, 0.8973, 0.7755], ["Ta", 0.4153, 0.4506, 0.3828], ["Ta", 0.3584, 0.3706, 0.9713], ["O", 0.0457, 0.0561, 0.3514], ["O", 0.2654, 0.8566, 0.56], ["Ta", 0.3291, 0.5553, 0.7405], ["Ta", 0.7443, 0.0582, 0.1051], ["O", 0.1172, 0.9169, 0.7974], ["Ta", 0.6518, 0.2538, 0.8784], ["O", 0.3243, 0.5115, 0.0317], ["O", 0.7465, 0.371, 0.9493], ["Ta", 0.5039, 0.9712, 0.2729], ["O", 0.7898, 0.704, 0.6262], ["O", 0.2422, 0.8435, 0.9884], ["Ta", 0.8829, 0.6927, 0.3536], ["O", 0.0088, 0.6239, 0.2762], ["O", 0.3256, 0.6409, 0.6001], ["O", 0.6496, 0.2145, 0.5535], ["O", 0.2156, 0.3139, 0.9235], ["O", 0.4461, 0.6074, 0.4114], ["Ta", 0.5646, 0.7104, 0.897], ["Ta", 0.1743, 0.611, 0.2928], ["O", 0.5296, 0.168, 0.8066], ["O", 0.0159, 0.4344, 0.6329], ["O", 0.9599, 0.7778, 0.9601], ["O", 0.5044, 0.3885, 0.5041], ["O", 0.6622, 0.7673, 0.0274], ["O", 0.4222, 0.0313, 0.95], ["Nb", 0.9102, 0.5608, 0.6268], ["O", 0.9923, 0.321, 0.8636], ["Ta", 0.1556, 0.3959, 0.5239], ["Ta", 0.2795, 0.6786, 0.0023], ["O", 0.7117, 0.7049, 0.3858], ["Nb", 0.0136, 0.1177, 0.5025], ["Ta", 0.1947, 0.9632, 0.6546], ["Ta", 0.3727, 0.7497, 0.4832], ["O", 0.289, 0.5003, 0.2755], ["O", 0.5448, 0.8676, 0.8384], ["O", 0.9763, 0.0934, 0.9022], ["O", 0.8313, 0.6026, 0.0256], ["Ta", 0.9068, 0.3127, 0.7245], ["O", 0.4041, 0.93, 0.1539], ["O", 0.8448, 0.7747, 0.2106], ["Ta", 0.486, 0.0115, 0.7913], ["O", 0.8204, 0.9361, 0.0142], ["O", 0.6149, 0.0189, 0.4039], ["O", 0.4591, 0.1279, 0.2628], ["O", 0.8521, 0.5012, 0.7738], ["Nb", 0.9946, 0.9283, 0.9054], ["O", 0.0381, 0.9542, 0.0783], ["O", 0.521, 0.7717, 0.5648], ["O", 0.3377, 0.9998, 0.7292], ["O", 0.2925, 0.3584, 0.4435], ["O", 0.6423, 0.9572, 0.1842], ["O", 0.238, 0.4387, 0.6581], ["O", 0.1915, 0.6664, 0.1375], ["O", 0.7778, 0.227, 0.7697], ["O", 0.853, 0.1052, 0.4975], ["O", 0.5817, 0.0125, 0.6533], ["O", 0.3516, 0.2713, 0.1103], ["O", 0.2157, 0.0537, 0.1725], ["O", 0.4312, 0.7146, 0.0102]]}, "structure_after_r2scan": {"lattice_angstrom": [[11.961, 0.181, 0.237], [0.181, 11.55, 0.136], [0.237, 0.136, 11.368]], "sites_fractional": [["O", 0.0409, 0.9566, 0.5942], ["Ta", 0.086, 0.212, 0.9411], ["Ta", 0.4983, 0.253, 0.1638], ["O", 0.6805, 0.5473, 0.5816], ["Ta", 0.6523, 0.0498, 0.5482], ["Ta", 0.8736, 0.9022, 0.6089], ["O", 0.1268, 0.2612, 0.458], ["O", 0.7069, 0.8868, 0.6141], ["O", 0.6283, 0.3916, 0.7563], ["O", 0.2062, 0.6205, 0.861], ["O", 0.9127, 0.8481, 0.4473], ["O", 0.0604, 0.6464, 0.6511], ["O", 0.212, 0.0702, 0.5591], ["O", 0.2644, 0.739, 0.3791], ["O", 0.8081, 0.3529, 0.5613], ["Ta", 0.2909, 0.9912, 0.0475], ["O", 0.0411, 0.2147, 0.1016], ["O", 0.3904, 0.4223, 0.8079], ["O", 0.6425, 0.1795, 0.1599], ["Ta", 0.8129, 0.7484, 0.0412], ["O", 0.5203, 0.2986, 0.9887], ["Ta", 0.6739, 0.7097, 0.594], ["O", 0.9823, 0.1851, 0.6197], ["O", 0.4437, 0.8758, 0.3958], ["O", 0.6592, 0.6637, 0.775], ["O", 0.7143, 0.1189, 0.9584], ["O", 0.134, 0.5236, 0.4144], ["O", 0.8654, 0.0807, 0.1871], ["O", 0.1938, 0.0908, 0.9459], ["Ta", 0.6556, 0.3789, 0.5889], ["O", 0.4065, 0.6608, 0.8296], ["Ta", 0.7221, 0.5134, 0.8726], ["O", 0.9082, 0.5862, 0.4574], ["Ta", 0.0353, 0.0656, 0.1829], ["O", 0.508, 0.3888, 0.2451], ["O", 0.5847, 0.5525, 0.9503], ["O", 0.8885, 0.9189, 0.7741], ["Ta", 0.4302, 0.4683, 0.3726], ["Ta", 0.3551, 0.3645, 0.9681], ["O", 0.0295, 0.0629, 0.3537], ["O", 0.2753, 0.8243, 0.5953], ["Ta", 0.3049, 0.5488, 0.7462], ["Ta", 0.7387, 0.0478, 0.1084], ["O", 0.1106, 0.9002, 0.8106], ["Ta", 0.6576, 0.2466, 0.8719], ["O", 0.3356, 0.508, 0.0266], ["O", 0.7342, 0.3696, 0.9509], ["Ta", 0.5017, 0.977, 0.2795], ["O", 0.842, 0.7244, 0.6411], ["O", 0.2617, 0.8483, 0.9842], ["Ta", 0.8832, 0.7181, 0.3623], ["O", 0.0346, 0.6992, 0.2976], ["O", 0.3484, 0.6108, 0.5982], ["O", 0.6367, 0.21, 0.5721], ["O", 0.2108, 0.3201, 0.9314], ["O", 0.4658, 0.6243, 0.3969], ["Ta", 0.5438, 0.7122, 0.9064], ["Ta", 0.1875, 0.6385, 0.2947], ["O", 0.5483, 0.1561, 0.8018], ["O", 0.0111, 0.4187, 0.5976], ["O", 0.954, 0.766, 0.9585], ["O", 0.5449, 0.4089, 0.4772], ["O", 0.6616, 0.7658, 0.0022], ["O", 0.411, 0.0565, 0.9575], ["Nb", 0.9376, 0.5805, 0.6238], ["O", 0.0073, 0.3051, 0.8261], ["Ta", 0.1667, 0.4057, 0.5193], ["Ta", 0.2931, 0.6787, 0.9895], ["O", 0.7276, 0.7259, 0.4353], ["Nb", 0.0712, 0.1124, 0.5018], ["Ta", 0.1959, 0.9394, 0.6685], ["Ta", 0.3934, 0.7423, 0.4916], ["O", 0.3104, 0.5258, 0.277], ["O", 0.525, 0.8732, 0.8393], ["O", 0.9801, 0.0907, 0.9093], ["O", 0.8101, 0.5964, 0.9716], ["Ta", 0.9097, 0.3127, 0.6961], ["O", 0.3991, 0.9419, 0.1638], ["O", 0.8254, 0.7253, 0.2031], ["Ta", 0.4644, 0.016, 0.7958], ["O", 0.8158, 0.9213, 0.021], ["O", 0.617, 0.0269, 0.3977], ["O", 0.4512, 0.134, 0.276], ["O", 0.8547, 0.4833, 0.7507], ["Nb", 0.9799, 0.9244, 0.9082], ["O", 0.0271, 0.9421, 0.0851], ["O", 0.5214, 0.757, 0.5853], ["O", 0.3142, 0.0018, 0.7517], ["O", 0.3207, 0.388, 0.4635], ["O", 0.6337, 0.9445, 0.1828], ["O", 0.2119, 0.4407, 0.6724], ["O", 0.2016, 0.6692, 0.1278], ["O", 0.788, 0.2313, 0.7666], ["O", 0.8201, 0.0479, 0.5549], ["O", 0.5188, 0.0131, 0.6338], ["O", 0.3487, 0.2662, 0.1111], ["O", 0.1957, 0.0472, 0.1773], ["O", 0.4377, 0.7171, 0.0386]]}, "run_times": ["r²SCAN and HSE06 on the channel's crystal in our DFT code (4 atoms): 11 s on 16 vCPUs (Intel Xeon).", "melt, quench and vibrations of the glass with PET-MAD, 6 runs (98 atoms): 965 to 2,458 s each on 4 vCPUs (AMD EPYC, Intel Xeon).", "r²SCAN relaxation of the glass in our DFT code, 6 runs (98 atoms): 195 to 579 s each on 16 vCPUs (AMD EPYC, Intel Xeon).", "levels of the glass in our DFT code, once with HSE06 and twice with dielectric-dependent PBE0, 6 runs (98 atoms): 255 to 442 s each on 16 vCPUs (AMD EPYC, Intel Xeon).", "melt and quench of the insulator on the channel with PET-MAD, 10 runs (282 atoms): 638 to 1,809 s each on 16 vCPUs (AMD EPYC, Intel Xeon).", "r²SCAN relaxation of the stack in our DFT code, 10 runs (372 atoms): 343 to 1,352 s each on 16 vCPUs (AMD EPYC, Intel Xeon)."]}